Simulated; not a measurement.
{"formula": "CoNi2Rh", "space_group": "I4/mmm", "property": "optical response and colour of a metal", "method": {"name": "r²SCAN", "program": "dft", "known_error": "In our tests on 21 metals, its reflectance near 633 nm missed the measured one by 4 percentage points in the median, but by 19 to 28 in copper, TiN and AuAl₂, and in an earlier test by 38 in VN."}, "notes": ["The spectrum is that of independent particles, without local fields or spin–orbit coupling. The free electrons' damping isn't calculated, but taken as 0.1 eV. The transitions between bands are smeared by 0.1 eV, and their lifetimes, which would smooth peaks and dips, are left out.", "A reflectance is a flat surface's at normal incidence, and the colour is that of its mirror reflection in daylight. They and ε are means over polarisations. The film is free-standing and has that mean ε, and the sunlight is AM1.5G. The sphere is far smaller than the wavelength, and a value for a range is a mean over photon energy.", "These are the figures of the magnetic order that is given, and can change much with that order. The plasma energy and colour can be far off if the moments are false.", "The lowest plasmon is taken as the first energy at which ε₁ rises through zero with an ε₂ under 2, or under 5 if that zero is sharp.", "The remaining notes are on the crystal's structure and ground state.", "r²SCAN puts the magnetic metals Cr, Fe and Co too low in energy beside many of their compounds, so one that has been made can seem unstable, most of all where that element is among its competing phases.", "r²SCAN can give a metal moments that are too large, or that the real one lacks, and can choose the wrong order."], "caution": "The crystal's structure or ground state is in some doubt; see the notes after the results.", "values": {"unscreened_plasma_energy_of_free_electrons_eV": 6.52, "least_unscreened_plasma_energy_over_polarisations_eV": 6.25, "polarisation_of_plasmon_and_onset": "none, as they are those of the mean ε", "lowest_plasmon_eV": null, "interband_onset_eV": null, "reflectance_percent": {"450 nm": 69, "550 nm": 67, "633 nm": 68, "650 nm": 67}, "permittivity_at_633_nm": {"ε1": -11, "ε2": 31}, "interband_ε2": {"0.5 eV": 43, "0.75 eV": 40, "1 eV": 44, "1.25 eV": 45, "1.5 eV": 36, "2 eV": 30, "3 eV": 16, "5 eV": 4.8}, "plasmonic_quality_−ε1/ε2_at_633_nm": 0.35, "colour_CIELAB": {"L*": 86, "a*": 0, "b*": -1, "C*": 1}, "sunlight_absorbed_by_an_opaque_piece_percent": 29, "daylight_through_a_10_nm_film_percent": 14, "width_of_hyperbolic_range_eV": 0.0, "absorption_of_a_small_sphere_in_water_um2_per_um3": {"400 to 700 nm": 10, "700 to 1350 nm": 3.4}, "mean_interband_ε2_from_800_to_2500_nm": 41}, "structure": {"cell": {"a": 3.558, "c": 7.344}, "sites": [["Co", "2a", 0, 0, 0], ["Ni", "4d", 0, 0.5, 0.25], ["Rh", "2b", 0, 0, 0.5]], "relaxed_in": "r²SCAN", "starting_structure": "a calculated one from the Alexandria database"}, "ground_state": {"method": "r²SCAN", "program": "dft", "energy_above_hull_meV_per_atom": 10, "magnetic_order": "ferromagnetic"}, "notes_on_the_results": {"notes": ["The free electrons' plasma energy is 6.52 eV (6.6 across c and 6.3 along c). The mean ε₁ first rises through zero at 8.50 eV, but with an ε₂ of 2.6 that is too damped to count as a plasmon. With such a loss a zero counts only if its width is under a fifth of its energy, and this one's width is more than that energy. The mean ε has no plasmon up to 24 eV.", "The mean ε₂ of the transitions between bands is already over 1 at 0.3 eV, the lowest energy that is looked at, so no onset is given.", "The absorption of a small sphere of it in water has no strong, clear peak between 0.5 and 5 eV, but rises to 112 μm² per μm³ by 5 eV. The sphere's plasmon needs ε₁ near −3.5 and a small ε₂.", "The remaining notes are on the crystal's structure and ground state.", "The ground state leaves out spin–orbit coupling, which is strong on Rh, and can change or remove the moments, and with them the order and any gap."]}, "run_times": {"this_property": ["r²SCAN single point with independent-particle optics (4 atoms, 4,800 k-points, 75 bands, k·p interpolation between the k-points, spin-polarised): 3.8 min on 4 vCPUs (Intel Xeon)."]}}